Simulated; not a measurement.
{"formula": "Hg2CdTe2S", "space_group": "Cmc2_1", "property": "refractive index and optical absorption", "method": {"name": "r²SCAN with spin–orbit coupling, by independent particles, with the shift that would give HSE06's gap without the coupling, and without excitons, local fields or phonons", "program": "dft"}, "notes": ["Optical spectrum by independent particles, in the DFT code with r²SCAN and spin–orbit coupling, on the structure that r²SCAN+rVV10 relaxed, without excitons, local fields or phonons. Each transition is smeared by 0.1 eV, which limits how well an onset is placed.", "The remaining notes are on the crystal's structure and ground state.", "The ground state's two gaps alone don't show whether spin–orbit coupling has inverted the bands.", "With spin–orbit coupling a gap in r²SCAN+rVV10 is usually too narrow, unless the bands are inverted, so it needn't be nearer the real one than the gap without."], "caution": "Some of these results are doubtful; see the notes after them.", "values": {"refractive_index_at_589_nm": null, "onset_of_direct_absorption_at_1_per_μm_eV": null}, "structure": {"cell": {"a": 13.361, "b": 7.68, "c": 7.307}, "sites": [["Hg", "8b", 0.1575, 0.1805, 0], ["Cd", "4a", 0, 0.3595, 0.4562], ["Te", "8b", 0.1608, 0.1709, 0.6125], ["S", "4a", 0, 0.3436, 0.1097]], "relaxed_in": "r²SCAN+rVV10", "starting_structure": "a calculated one from the Alexandria database"}, "ground_state": {"method": "r²SCAN+rVV10", "program": "dft", "energy_above_hull_meV_per_atom": 56, "magnetic_order": "none"}, "notes_on_the_results": {"notes": ["Since the unshifted direct gap with the coupling is so narrow, none of the figures in these notes is given as a value.", "Every transition is moved up by 0.42 eV, which without the coupling would make the least direct gap 0.66 eV, as in HSE06. The coupling narrows r²SCAN's least direct gap by 0.15 eV, to 0.09 eV, which the shift makes 0.51 eV. It narrows r²SCAN's band gap by 0.15 eV, and the same change turns the 0.66 eV in HSE06 into 0.51 eV.", "Averaged over polarisations, absorption reaches 1 per μm (10⁴ cm⁻¹) at 0.51 eV, which is at the band gap of 0.51 eV, and 10 per μm at 0.51 eV. At 589 nm (2.10 eV) it is 7.6 per μm. The value at 589 nm is rough: near that height above the edge, a sum on this k-mesh without the coupling is up to 20% off the converged absorption. The absorption that is given below without the coupling is the converged one.", "Up to 8 eV, the mean ε₂ has peaks of 2.4 at 1.1 eV, 2.5 at 1.6 eV, 9.5 at 3.7 eV and 8.6 at 6.0 eV.", "With the ions held, the mean permittivity is 15.90 in the static limit, for a long-wave index of 3.99 and a birefringence of 0.902. At 589 nm the mean refractive index is 2.99 (3.02 along a, 3.01 along b and 2.95 along c), with a birefringence of 0.063. That photon's energy lies above the direct gap, so the index there is the real part of a complex one, and can change fast with the wavelength. The mean index rises by 0.2037 from 656 to 486 nm, for an Abbe number of 9.8, which doesn't count, since the crystal absorbs at or near those wavelengths.", "Sunlight (AM1.5G) offers 66.5 mA/cm² above the band gap of 0.51 eV, of which a film 500 nm thick on a mirror, with no reflection at its front, absorbs 64.5. With only the radiative loss of a perfect absorber with that gap, the film's efficiency would be 14.8%.", "Without the coupling, by the same functional and shift, absorption would reach 1 per μm at 0.66 eV, which is at its band gap of 0.66 eV; at 589 nm the absorption would be 8.8 per μm and the index 3.23; the film's efficiency would be 21.4%.", "The shift exceeds the unshifted direct gap with the coupling, so the strength of the absorption near the edge is uncertain. The coupling could be strong enough here to have inverted the bands, which this crystal's symmetry wouldn't show. If it has, this isn't an ordinary insulator's spectrum. With the coupling the unshifted direct gap is under 0.15 eV. In this sum one k-point at so narrow a gap stands for its whole cell of the mesh, or is missed, so the absorption near the edge and the permittivity can be out several times over.", "The remaining notes are on the crystal's structure and ground state.", "In r²SCAN+rVV10, a gap as narrow as this crystal's is often half the real one, or less."], "on_the_method": {"known_error": "Our tests don't cover a spectrum that fails its checks."}}, "run_times": {"this_property": ["r²SCAN single point, 2 runs (12 atoms): 11 s (36 k-points) and 25 s (5×5×5 k-mesh) on 4 vCPUs (AMD EPYC 9R45).", "r²SCAN single point with band energies, 2 runs (12 atoms, 72 k-points): 18 s (bands at 4 k-points) and 70 s (bands at 76 k-points) on 4 vCPUs.", "r²SCAN single point with band energies (12 atoms, 72 k-points, bands at 4 k-points): 7 s on 16 vCPUs (AMD EPYC).", "HSE06 single point (12 atoms, 48 k-points): 28 s on 16 vCPUs (AMD EPYC).", "HSE06 single point with band energies (12 atoms, 48 k-points, bands at 4 k-points): 52 s on 16 vCPUs (AMD EPYC 9R45).", "r²SCAN+SOC single point with band energies (12 atoms, 48 k-points, with a search for the band edges over many further k-points): 31 s on 16 vCPUs (AMD EPYC).", "r²SCAN+SOC ground state and band symmetries (12 atoms, 4×4×4 k-mesh): 3.6 min on 16 vCPUs (Intel Xeon).", "r²SCAN+SOC single point with independent-particle optics (12 atoms, 162 k-points, 1,296-point k-mesh for the optics, 132 empty bands): 27 min on 32 vCPUs (AMD EPYC).", "r²SCAN single point with independent-particle optics (12 atoms, 162 k-points, 1,296-point k-mesh for the optics, 66 empty bands): 4.0 min on 16 vCPUs (AMD EPYC).", "r²SCAN single point with independent-particle optics (12 atoms, 96 k-points, 66 empty bands): 36 min on 4 vCPUs (AMD EPYC).", "Together these used 19 vCPU-hours."]}}